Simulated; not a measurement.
{"formula": "Sr6Te3SeS2", "space_group": "C2/m", "property": "Seebeck coefficient against doping and temperature", "of": {"carriers": "electrons"}, "method": {"name": "Boltzmann equation at a constant relaxation time, on r²SCAN's bands with spin–orbit coupling and without rVV10", "program": "The DFT code and BoltzTraP2 26.3.1", "known_error": "In our only tests with gaps over 1 eV in r²SCAN, on three oxides and TiCoSb, whose gaps reach 2.2 eV, it fell short of all 14 measured coefficients, typically by a third."}, "notes": ["BoltzTraP2 interpolated the bands from 447 k-points that symmetry leaves distinct, and misses further points near the edges by about 3 meV.", "Each mass is that of one parabolic band with as many electrons and the same conductivity or Seebeck coefficient.", "The values without an axis are for grains of all orientations side by side. In so low a symmetry the axes are the conductivity's principal ones, which are found anew at each doping and temperature.", "While one sign of carrier conducts, the coefficient depends on how the relaxation time changes with energy, and not on its length. The second set of values has scattering in proportion to the density of states, which in doped crystals missed measurements by more, nearly always falling short, and sometimes had the wrong sign.", "The highest power factor is sought among the dopings of 10¹⁷ to 10²¹ per cm³ that give the coefficient the carriers' own sign, and leave the Fermi level within 0.5 eV of the gap.", "Doping only moves the Fermi level in the static crystal's bands, which is crude at 10²¹ per cm³. Phonon drag and polarons are left out, and whether the crystal can be so doped or so heated isn't calculated.", "The remaining notes are on the crystal's structure and ground state.", "The gap in r²SCAN+rVV10 is typically 20 to 30% too narrow, by our tests.", "With spin–orbit coupling a gap in r²SCAN+rVV10 is usually too narrow, so it needn't be nearer the real one than the gap without."], "caution": "Some of these results are doubtful; see the notes after them.", "values": {"net_doping_per_cm3": [1e+18, 1e+19, 1e+20, 1e+21], "seebeck_coefficient_microvolt_per_K": {"300 K": [-490, -294, -121, -26], "600 K": [-579, -382, -193, -54], "900 K": [-630, -432, -239, -80]}, "seebeck_coefficient_with_scattering_by_density_of_states_microvolt_per_K": {"300 K": [-441, -248, -87, -14], "600 K": [-532, -335, -151, -30], "900 K": [-582, -385, -194, -48]}, "seebeck_coefficient_by_axis_microvolt_per_K": {"best conducting": {"300 K": [-490, -294, -121, -31], "600 K": [-580, -383, -194, -60], "900 K": [-632, -434, -242, -84]}, "second": {"300 K": [-490, -294, -120, -21], "600 K": [-577, -380, -190, -47], "900 K": [-627, -430, -236, -82]}, "third": {"300 K": [-490, -295, -121, -27], "600 K": [-580, -383, -194, -54], "900 K": [-630, -433, -239, -74]}}, "conductivity_over_relaxation_time_1e18_per_ohm_m_s": {"300 K": [0.072, 0.72, 7.0, 60], "600 K": [0.07, 0.7, 6.9, 59], "900 K": [0.067, 0.67, 6.6, 57]}, "conductivity_over_relaxation_time_by_axis_1e18_per_ohm_m_s": {"best conducting": {"300 K": [0.073, 0.73, 7.1, 64], "600 K": [0.071, 0.71, 7.0, 64], "900 K": [0.069, 0.69, 6.8, 62]}, "second": {"300 K": [0.072, 0.72, 7.1, 59], "600 K": [0.07, 0.7, 6.9, 57], "900 K": [0.067, 0.66, 6.5, 55]}, "third": {"300 K": [0.07, 0.7, 6.9, 56], "600 K": [0.068, 0.68, 6.7, 56], "900 K": [0.066, 0.66, 6.5, 55]}}, "undoped_seebeck_coefficient_microvolt_per_K": {"900 K": -440}, "undoped_seebeck_coefficient_with_scattering_by_density_of_states_microvolt_per_K": {"900 K": -147}, "undoped_seebeck_coefficient_by_axis_microvolt_per_K": {"best conducting": {"900 K": -317}, "second": {"900 K": -298}, "third": {"900 K": -797}}, "undoped_conductivity_over_relaxation_time_1e18_per_ohm_m_s": {"900 K": 7.1e-05}, "undoped_conductivity_over_relaxation_time_by_axis_1e18_per_ohm_m_s": {"best conducting": {"900 K": 7.9e-05}, "second": {"900 K": 7.7e-05}, "third": {"900 K": 5.8e-05}}, "undoped_carriers_of_each_sign_per_cm3": {"900 K": 720000000000000.0}, "fermi_level_above_the_conduction_band_bottom_eV": {"300 K": [-0.08, -0.02, 0.07, 0.35], "600 K": [-0.22, -0.1, 0.04, 0.34], "900 K": [-0.38, -0.2, 0.0, 0.33]}, "conductivity_mass_in_electron_masses": {"300 K": [0.39, 0.39, 0.4, 0.47], "600 K": [0.4, 0.41, 0.41, 0.48], "900 K": [0.42, 0.42, 0.43, 0.49]}, "seebeck_mass_in_electron_masses": {"300 K": [0.97, 0.97, 0.98, 0.88], "600 K": [0.97, 0.97, 0.97, 0.91], "900 K": [0.96, 0.96, 0.96, 0.93]}, "highest_power_factor_over_relaxation_time_1e10_W_per_m_K2_s": {"300 K": 10, "600 K": 27, "900 K": 46}, "doping_at_that_power_factor_per_cm3": {"300 K": 8e+19, "600 K": 2e+20, "900 K": 3e+20}, "seebeck_coefficient_at_that_power_factor_microvolt_per_K": {"300 K": -135, "600 K": -142, "900 K": -150}, "gap_of_these_bands_eV": 1.84}, "structure": {"cell": {"a": 7.793, "b": 13.497, "c": 7.841, "beta": 109.35}, "sites": [["Sr", "4i", 0.2371, 0, 0.7283], ["Sr", "8j", 0.246, 0.3304, 0.7295], ["Te", "2a", 0, 0, 0], ["Te", "4g", 0, 0.3351, 0], ["Se", "2d", 0, 0.5, 0.5], ["S", "4h", 0, 0.1668, 0.5]], "relaxed_in": "r²SCAN+rVV10", "starting_structure": "a calculated one from the Alexandria database"}, "ground_state": {"method": "r²SCAN+rVV10", "program": "dft", "energy_above_hull_meV_per_atom": 35, "magnetic_order": "none"}, "notes_on_the_results": {"notes": ["The bands have a gap of 1.84 eV, against a gap of 2.08 eV without spin–orbit coupling.", "Within 0.3 eV of their bottom, the conduction bands have minima at the zone-boundary point k = (0.5, 0.5, −0.5) (2 valleys), at the zone-boundary point k = (0, 1, 0) (one valley) and at a point near k = (0.6, 0, −0.4) (2 valleys, 0.28 eV higher). Here k is in the reciprocal axes of the conventional cell. Valleys with a barrier of under 15 meV between them count as one.", "The undoped values hang on the gap, and the coefficient above all on the assumption that electrons and holes have the same relaxation time. At 900 K they hold only for a perfect crystal, since a real one's defects can outnumber so few carriers. At 900 K the coefficient can be tens of μV/K off, since the sums count no state over 18 kT from the Fermi level. At 300 and 600 K the gap is too wide for the sums to give them."]}, "run_times": {"this_property": ["r²SCAN single point, 2 runs (12 atoms): 10 s (3×3×3 k-mesh) and 18 s (96 k-points) on 4 vCPUs (AMD EPYC).", "r²SCAN single point with band energies, 3 runs (12 atoms, 3×3×3 k-mesh): from 11 s (bands at 53 k-points) to 17 s (bands at 80 k-points) on 16 vCPUs (AMD EPYC), summing to 44 s.", "r²SCAN single point with band energies (12 atoms, 3×3×3 k-mesh, bands at 15 k-points): 12 s on 4 vCPUs (AMD EPYC).", "r²SCAN+SOC single point with band energies, 3 runs (12 atoms, 3×3×3 k-mesh): from 16 s (bands at 32 k-points) to 90 s (bands at 260 k-points) on 16 vCPUs (AMD EPYC), summing to 2.9 min.", "BoltzTraP2, band interpolation and Boltzmann transport (12 atoms, 8 bands, 447 irreducible k-points): 4 s on 4 vCPUs (AMD EPYC).", "BoltzTraP2, band interpolation and search for valleys (12 atoms, 8 bands, 447 irreducible k-points): 3 s on 4 vCPUs (AMD EPYC).", "Together these used 60 vCPU-minutes."]}}